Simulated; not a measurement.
{"formula": "PtCu4Au", "space_group": "Immm", "property": "Bader charges", "method": {"name": "r²SCAN, with Bader's analysis of the density", "program": "our DFT code", "known_error": "In our tests on over 100 crystals, our DFT code's and VASP's mean charges of an element differed by 0.01 e in the median, and by about 0.3 e at most, in perchlorates, where our DFT code's match a calculation with all the electrons."}, "notes": ["A Bader charge is not an oxidation state: in a salt it's usually smaller, and in an alloy it also counts how the atoms share the space.", "Our own script averages the atoms' charges, and gives any maximum of the density on a bond between two like atoms of a non-metal or metalloid to those atoms.", "Electrons between the atoms, as in an electride, count as an atom's unless the density has a maximum there.", "The values leave out spin–orbit coupling."], "structure": {"cell": {"a": 4.14, "b": 5.371, "c": 7.169}, "sites": [["Pt", "2a", 0, 0, 0], ["Cu", "8l", 0, 0.2576, 0.3334], ["Au", "2d", 0.5, 0, 0.5]], "relaxed_in": "r²SCAN", "starting_structure": "a calculated one from the Alexandria database"}, "values": {"mean_charges_e": {"Pt": -0.59, "Cu": 0.25, "Au": -0.4}, "mean_basin_volumes_Å3": {"Pt": 18.0, "Cu": 11.0, "Au": 17.7}}, "ground_state": {"method": "r²SCAN", "program": "our DFT code", "energy_above_hull_meV_per_atom": 75, "magnetic_order": "none"}, "run_times": {"this_property": ["Our DFT code, r²SCAN single point with Bader charges (6 atoms, 1,152 k-points): 44 s on 4 vCPUs (Intel Xeon)."]}}